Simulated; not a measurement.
{"formula": "VP2O7", "space_group": "P-1", "property": "a calculation that gave no result", "of": {"calculation": "magnetocrystalline anisotropy", "settings": {"functional": "r2SCAN", "self-consistent": false}}, "method": {"name": "magnetocrystalline anisotropy, for the crystal as relaxed in r²SCAN+U (U = 1 eV on V)", "program": "dft"}, "notes": ["The remaining notes are on the crystal's structure and ground state.", "r²SCAN+U can choose the wrong magnetic order, or give one to a crystal that really has none.", "A U can give moments to a compound with one d electron that really has none, as it does the metal SrVO₃, and VO₂, whose ions really pair."], "structure": {"cell": {"a": 6.095, "b": 6.15, "c": 7.891, "alpha": 103.02, "beta": 95.69, "gamma": 104.07}, "sites": [["V", "2i", 0.1956, 0.3652, 0.2231], ["P", "2i", 0.0371, 0.8161, 0.1907], ["P", "2i", 0.2525, 0.5134, 0.6662], ["O", "2i", 0.1277, 0.2564, 0.6718], ["O", "2i", 0.1227, 0.6736, 0.7611], ["O", "2i", 0.1228, 0.2159, 0.979], ["O", "2i", 0.1637, 0.0675, 0.2742], ["O", "2i", 0.1959, 0.6605, 0.1721], ["O", "2i", 0.2588, 0.5186, 0.4781], ["O", "2i", 0.4936, 0.5764, 0.773]], "relaxed_in": "r²SCAN+U (U = 1 eV on V)", "starting_structure": "a calculated one from the Open Quantum Materials Database"}, "ground_state": {"method": "r²SCAN+U", "program": "dft", "energy_above_hull_meV_per_atom": 0, "magnetic_order": "ferromagnetic"}, "notes_on_the_results": {"notes": ["The anisotropy is not settled, since second variation couldn't be solved, and self-consistent runs alone aren't made for an order of so low a symmetry. The finest k-mesh has 60 points, with a smearing of 0.05 eV."]}, "run_times": {"this_calculation": ["r²SCAN single point with force-theorem magnetic anisotropy, stopped by an error (20 atoms, 45 k-points, spin-polarised): 50 s on 16 vCPUs (Intel Xeon).", "r²SCAN single point, 2 runs (20 atoms, spin-polarised): 16 s (45 k-points) and 16 s (60 k-points) on 16 vCPUs.", "pymatgen, Ewald sums of magnetic dipoles: 1 s on 4 vCPUs (AMD EPYC).", "Together these used 22 vCPU-minutes."]}}